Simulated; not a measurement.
{"series": "The ions of HfCl₂₋ₙ(OH)ₙ, in the gas", "what_changes": "the number of Cl ligands that OH replaces, n", "about": "These values are gathered from the members' own records, and the series may have further members that aren't given here. A pair of members is compared in the methods that have both. The methods disagree on it if two put it in opposite orders, each by more than any stated margin, and it's otherwise too close to tell if one is within that margin. Signs are counted likewise. A percentage is null where the mean size is within the margin. Agreement between methods doesn't show that they're right.", "quantities": [{"quantity": "the vertical ionisation energy, in eV", "methods_and_checks": ["Single points in PySCF, in a triple-zeta basis with diffuse functions (quadruple zeta for CCSD(T)), on ωB97X-D3(BJ) structures, with a shared spin–orbit shift and, unless the value is vertical, zero-point energy. A member may never have been made. The check that follows covers only the members that are marked as within it. On 24 measured vertical ionisation energies of transition metals' compounds (d⁰ and d¹⁰ halides and oxides, metallocenes and two carbonyls), ωB97M-V is off by a mean of 0.22 eV (2.3%), which passes the limit of 5% that was set beforehand, as do its trends."], "members": [{"member": "HfCl2", "note": "In the reference determinant of CCSD(T), HfCl2 is a mixture of spins (⟨S²⟩ is 0.51, against 0.00 for a pure singlet), which makes CCSD(T) and B2GP-PLYP-D3(BJ) less sure.", "ωB97M-V": 8.28, "PBE0-D3(BJ)": 8.09, "r²SCAN-D4": 8.15, "B2GP-PLYP-D3(BJ)": 8.03, "CCSD(T)": 8.15}, {"member": "HfCl(OH)", "ωB97M-V": 7.71, "PBE0-D3(BJ)": 7.45, "r²SCAN-D4": 7.54, "B2GP-PLYP-D3(BJ)": 7.54, "CCSD(T)": 7.69}, {"member": "Hf(OH)2", "ωB97M-V": 7.08, "PBE0-D3(BJ)": 6.85, "r²SCAN-D4": 6.65, "B2GP-PLYP-D3(BJ)": 6.93, "CCSD(T)": 7.08}], "agreement": {"margin": 0.05, "all methods": {"on_each_member's_sign": {"agree": 3, "disagree": 0}, "on_each_pair's_order": {"agree": 3, "disagree": 0}}, "PBE0-D3(BJ) against ωB97M-V": {"on_each_member's_sign": {"agree": 3, "disagree": 0}, "on_each_pair's_order": {"agree": 3, "disagree": 0}, "mean_difference": -0.227, "mean_absolute_difference_as_percent_of_the_mean_size": 2.9, "mean_absolute_difference_in_changes_between_members_as_percent_of_their_mean_size": 5.8}, "r²SCAN-D4 against ωB97M-V": {"on_each_member's_sign": {"agree": 3, "disagree": 0}, "on_each_pair's_order": {"agree": 3, "disagree": 0}, "mean_difference": -0.243, "mean_absolute_difference_as_percent_of_the_mean_size": 3.2, "mean_absolute_difference_in_changes_between_members_as_percent_of_their_mean_size": 25.0}, "B2GP-PLYP-D3(BJ) against ωB97M-V": {"on_each_member's_sign": {"agree": 3, "disagree": 0}, "on_each_pair's_order": {"agree": 3, "disagree": 0}, "mean_difference": -0.19, "mean_absolute_difference_as_percent_of_the_mean_size": 2.5, "mean_absolute_difference_in_changes_between_members_as_percent_of_their_mean_size": 8.3}, "CCSD(T) against ωB97M-V": {"on_each_member's_sign": {"agree": 3, "disagree": 0}, "on_each_pair's_order": {"agree": 3, "disagree": 0}, "mean_difference": -0.05, "mean_absolute_difference_as_percent_of_the_mean_size": 0.7, "mean_absolute_difference_in_changes_between_members_as_percent_of_their_mean_size": 10.8}}}, {"quantity": "the adiabatic ionisation energy, in eV", "methods_and_checks": ["Single points in PySCF, in a triple-zeta basis with diffuse functions (quadruple zeta for CCSD(T)), on ωB97X-D3(BJ) structures, with a shared spin–orbit shift and, unless the value is vertical, zero-point energy. A member may never have been made. Each ion has the lowest form that any start reached. Other isomers weren't searched for, and may lie lower. The check that follows covers only the members that are marked as within it. On 23 measured adiabatic ionisation energies of transition metals' compounds (small oxides, carbonyls, Cp compounds and three monofluorides), ωB97M-V is off by a mean of 0.22 eV (2.9%), which passes the limit of 5% that was set beforehand, as do its trends."], "members": [{"member": "HfCl2", "note": "In the reference determinant of CCSD(T), HfCl2 is a mixture of spins (⟨S²⟩ is 0.51, against 0.00 for a pure singlet), which makes CCSD(T) and B2GP-PLYP-D3(BJ) less sure.", "ωB97M-V": 7.66, "PBE0-D3(BJ)": 7.4, "r²SCAN-D4": 7.34, "B2GP-PLYP-D3(BJ)": 7.46, "CCSD(T)": 7.61}, {"member": "HfCl(OH)", "ωB97M-V": 7.18, "PBE0-D3(BJ)": 6.84, "r²SCAN-D4": 6.84, "B2GP-PLYP-D3(BJ)": 7.05, "CCSD(T)": 7.23}, {"member": "Hf(OH)2", "ωB97M-V": 6.66, "PBE0-D3(BJ)": 6.37, "r²SCAN-D4": 6.1, "B2GP-PLYP-D3(BJ)": 6.55, "CCSD(T)": 6.73}], "agreement": {"margin": 0.05, "all methods": {"on_each_member's_sign": {"agree": 3, "disagree": 0}, "on_each_pair's_order": {"agree": 3, "disagree": 0}}, "PBE0-D3(BJ) against ωB97M-V": {"on_each_member's_sign": {"agree": 3, "disagree": 0}, "on_each_pair's_order": {"agree": 3, "disagree": 0}, "mean_difference": -0.297, "mean_absolute_difference_as_percent_of_the_mean_size": 4.1, "mean_absolute_difference_in_changes_between_members_as_percent_of_their_mean_size": 8.0}, "r²SCAN-D4 against ωB97M-V": {"on_each_member's_sign": {"agree": 3, "disagree": 0}, "on_each_pair's_order": {"agree": 3, "disagree": 0}, "mean_difference": -0.407, "mean_absolute_difference_as_percent_of_the_mean_size": 5.7, "mean_absolute_difference_in_changes_between_members_as_percent_of_their_mean_size": 24.0}, "B2GP-PLYP-D3(BJ) against ωB97M-V": {"on_each_member's_sign": {"agree": 3, "disagree": 0}, "on_each_pair's_order": {"agree": 3, "disagree": 0}, "mean_difference": -0.147, "mean_absolute_difference_as_percent_of_the_mean_size": 2.0, "mean_absolute_difference_in_changes_between_members_as_percent_of_their_mean_size": 9.0}, "CCSD(T) against ωB97M-V": {"on_each_member's_sign": {"agree": 3, "disagree": 0}, "on_each_pair's_order": {"agree": 3, "disagree": 0}, "mean_difference": 0.0233, "mean_absolute_difference_as_percent_of_the_mean_size": 0.8, "mean_absolute_difference_in_changes_between_members_as_percent_of_their_mean_size": 12.0}}}, {"quantity": "the adiabatic electron affinity, in eV", "methods_and_checks": ["Single points in PySCF, in a triple-zeta basis with diffuse functions (quadruple zeta for CCSD(T)), on ωB97X-D3(BJ) structures, with a shared spin–orbit shift and, unless the value is vertical, zero-point energy. A member may never have been made. Each ion has the lowest form that any start reached. Other isomers weren't searched for, and may lie lower. The check that follows covers only the members that are marked as within it. On 36 measured adiabatic electron affinities of transition metals' compounds (mostly oxides and carbonyls, with only two halides), ωB97M-V is off by a mean of 0.20 eV (9.8%), which passes the limit of 12% that was set beforehand, as do its trends."], "members": [{"member": "HfCl2", "note": "In the reference determinant of CCSD(T), HfCl2 is a mixture of spins (⟨S²⟩ is 0.51, against 0.00 for a pure singlet), which makes CCSD(T) and B2GP-PLYP-D3(BJ) less sure.", "ωB97M-V": 1.25, "PBE0-D3(BJ)": 1.28, "r²SCAN-D4": 1.24, "B2GP-PLYP-D3(BJ)": 1.35, "CCSD(T)": 1.35}, {"member": "HfCl(OH)", "ωB97M-V": 0.69, "PBE0-D3(BJ)": 0.84, "r²SCAN-D4": 0.77, "B2GP-PLYP-D3(BJ)": 0.74, "CCSD(T)": 0.72}, {"member": "Hf(OH)2", "ωB97M-V": 0.1, "PBE0-D3(BJ)": 0.25, "r²SCAN-D4": 0.48, "B2GP-PLYP-D3(BJ)": 0.15, "CCSD(T)": 0.15}], "agreement": {"margin": 0.05, "all methods": {"on_each_member's_sign": {"agree": 3, "disagree": 0}, "on_each_pair's_order": {"agree": 3, "disagree": 0}}, "PBE0-D3(BJ) against ωB97M-V": {"on_each_member's_sign": {"agree": 3, "disagree": 0}, "on_each_pair's_order": {"agree": 3, "disagree": 0}, "mean_difference": 0.11, "mean_absolute_difference_as_percent_of_the_mean_size": 16.2, "mean_absolute_difference_in_changes_between_members_as_percent_of_their_mean_size": 10.4}, "r²SCAN-D4 against ωB97M-V": {"on_each_member's_sign": {"agree": 3, "disagree": 0}, "on_each_pair's_order": {"agree": 3, "disagree": 0}, "mean_difference": 0.15, "mean_absolute_difference_as_percent_of_the_mean_size": 23.0, "mean_absolute_difference_in_changes_between_members_as_percent_of_their_mean_size": 33.9}, "B2GP-PLYP-D3(BJ) against ωB97M-V": {"on_each_member's_sign": {"agree": 3, "disagree": 0}, "on_each_pair's_order": {"agree": 3, "disagree": 0}, "mean_difference": 0.0667, "mean_absolute_difference_as_percent_of_the_mean_size": 9.8, "mean_absolute_difference_in_changes_between_members_as_percent_of_their_mean_size": 4.3}, "CCSD(T) against ωB97M-V": {"on_each_member's_sign": {"agree": 3, "disagree": 0}, "on_each_pair's_order": {"agree": 3, "disagree": 0}, "mean_difference": 0.06, "mean_absolute_difference_as_percent_of_the_mean_size": 8.8, "mean_absolute_difference_in_changes_between_members_as_percent_of_their_mean_size": 6.1}}}, {"quantity": "the peak of the total cross section for ionisation by electrons, in Å²", "methods_and_checks": ["The binary-encounter-Bethe (BEB) model, on PySCF's Hartree–Fock orbitals with its threshold moved to DFT's ionisation energy, or on G₀W₀'s levels from ωB97X-D3(BJ). Both have core potentials beyond Ne. On 1 measured peak cross section of a transition metal's compound, BEB on Hartree–Fock's levels is off by 0.30 Å² (2.0%), but that is too few to judge."], "members": [{"member": "HfCl2", "note": "In the reference determinant of CCSD(T), HfCl2 is a mixture of spins (⟨S²⟩ is 0.51, against 0.00 for a pure singlet), which makes CCSD(T) and B2GP-PLYP-D3(BJ) less sure.", "BEB on Hartree–Fock's levels": 11.0, "BEB on G₀W₀'s levels": 12.1}, {"member": "HfCl(OH)", "BEB on Hartree–Fock's levels": 9.76, "BEB on G₀W₀'s levels": 11.0}, {"member": "Hf(OH)2", "BEB on Hartree–Fock's levels": 8.57, "BEB on G₀W₀'s levels": 9.87}], "agreement": {"BEB on G₀W₀'s levels against BEB on Hartree–Fock's levels": {"on_each_member's_sign": {"agree": 3, "disagree": 0}, "on_each_pair's_order": {"agree": 3, "disagree": 0}, "mean_difference": 1.21, "mean_absolute_difference_as_percent_of_the_mean_size": 12.4, "mean_absolute_difference_in_changes_between_members_as_percent_of_their_mean_size": 8.2}}}, {"quantity": "the mean static electronic polarisability, in Å³", "methods_and_checks": ["ωB97M-V without its VV10 term, in PySCF, with all electrons in x2c-TZVPPall and diffuse functions. The polarisability is the electronic part alone, from the dipole in small static fields. The check that follows covers only the members that are marked as within it. On 16 measured polarisabilities (of hydrides, halides, three metallocenes and OsO4), ωB97M-V is off by a mean of 0.31 Å³ (3.6%), which passes the limit of 6% that was set beforehand, as do its trends."], "members": [{"member": "HfCl2", "note": "In the reference determinant of CCSD(T), HfCl2 is a mixture of spins (⟨S²⟩ is 0.51, against 0.00 for a pure singlet), which makes CCSD(T) and B2GP-PLYP-D3(BJ) less sure.", "ωB97M-V": 12.6}, {"member": "HfCl(OH)", "ωB97M-V": 12.1}, {"member": "Hf(OH)2", "ωB97M-V": 11.9}]}]}